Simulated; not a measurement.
{"series": "A free film of tetragonal (P4₂/nmc) ZrO2 with (112) faces, at its crystal's own lattice, bare", "what_changes": "the thickness", "about": "These values are gathered from the members' own records, and the series may have further members that aren't given here. A pair of members is compared in the methods that have both. The methods disagree on it if two put it in opposite orders, each by more than any stated margin, and it's otherwise too close to tell if one is within that margin. Signs are counted likewise. A percentage is null where the mean size is within the margin. Agreement between methods doesn't show that they're right.", "quantities": [{"quantity": "the mean surface energy of its two faces, in J/m²", "methods_and_checks": ["Single points, in VASP unless another code is named, on r²SCAN+rVV10 structures that the learned potential PET-MAD searched, at 0 K with static nuclei. One-shot HSE06 is HSE06's energy and levels on r²SCAN+rVV10's orbitals, without self-consistency. r²SCAN+rVV10's bare surface energies, as means over Wulff shapes, against 17 measured on oxides, nearly all by calorimetry on powders: 28% off on average (our mark is 25%), and 7 are too large in size; the changes between them are 79% off (mark 50%), and 37 of 49 go the right way. This missed our marks. The measurements disagree too: monoclinic ZrO2 has 3.45 J/m² by its heat of solution (Radha et al., 2009), and 1.93 by that of adsorbing water (Drazin and Castro, 2015). r²SCAN+rVV10's shifts of the outer atoms, against 18 from diffraction on TiO2, Al2O3, MgO and ZnO: 64% off on average (our mark is 40%), and 12 are too large in size; 16 of 18 have the right sign. This missed our marks. A search with twice the effort, from another seed, found a lower form, by over 0.02 J/m², in 0 of 40 bare films that keep their phase. The largest gain was 0.00 J/m², or 0% of their mean surface energy. The records give the forms so found, but a film with no such start may have missed as much."], "members": [{"member": "3 layers", "note": "It keeps its phase only while its symmetry is held.", "r²SCAN+rVV10": 2.042, "r²SCAN": 1.813, "PBEsol": 1.707, "LDA": 1.963, "one-shot HSE06": 1.693, "HSE06": 1.694}, {"member": "4 layers", "note": "It has left its phase, as it was cut."}, {"member": "5 layers", "note": "It keeps its phase only while its symmetry is held.", "r²SCAN+rVV10": 1.979, "r²SCAN": 1.75, "PBEsol": 1.641, "LDA": 1.864, "one-shot HSE06": 1.652, "HSE06": 1.649, "PBEsol in Quantum ESPRESSO": 1.656}, {"member": "6 layers", "note": "It keeps its phase only while its symmetry is held.", "r²SCAN+rVV10": 1.919, "r²SCAN": 1.692, "PBEsol": 1.567, "LDA": 1.773, "one-shot HSE06": 1.588, "HSE06": 1.585}, {"member": "7 layers", "r²SCAN+rVV10": 1.896, "r²SCAN": 1.651, "PBEsol": 1.554, "LDA": 1.815, "one-shot HSE06": 1.538, "HSE06": 1.539}, {"member": "8 layers", "note": "A film that we count as having left this phase is 0.11 J/m² lower in r²SCAN+rVV10. Any faces with which it leaves its phase are passed over, so its faces needn't be those that it has at other thicknesses.", "r²SCAN+rVV10": 1.909, "r²SCAN": 1.656, "PBEsol": 1.565, "LDA": 1.837, "one-shot HSE06": 1.533, "HSE06": 1.535}, {"member": "10 layers", "note": "A film that we count as having left this phase is 0.12 J/m² lower in r²SCAN+rVV10. Any faces with which it leaves its phase are passed over, so its faces needn't be those that it has at other thicknesses.", "r²SCAN+rVV10": 1.908, "r²SCAN": 1.656, "PBEsol": 1.563, "LDA": 1.833, "one-shot HSE06": 1.534}, {"member": "12 layers", "note": "A film that we count as having left this phase is 0.14 J/m² lower in r²SCAN+rVV10. Any faces with which it leaves its phase are passed over, so its faces needn't be those that it has at other thicknesses.", "r²SCAN+rVV10": 1.908, "r²SCAN": 1.656, "PBEsol": 1.563, "LDA": 1.831, "one-shot HSE06": 1.535}, {"member": "16 layers", "note": "A film that we count as having left this phase is 0.19 J/m² lower in r²SCAN+rVV10. Any faces with which it leaves its phase are passed over, so its faces needn't be those that it has at other thicknesses.", "r²SCAN+rVV10": 1.907, "r²SCAN": 1.653, "PBEsol": 1.564, "LDA": 1.836, "one-shot HSE06": 1.534}], "agreement": {"margin": 0.02, "all methods": {"on_each_member's_sign": {"agree": 8, "disagree": 0}, "on_each_pair's_order": {"agree": 13, "disagree": 5, "too_close_to_tell": 10}}, "r²SCAN against r²SCAN+rVV10": {"on_each_member's_sign": {"agree": 8, "disagree": 0}, "on_each_pair's_order": {"agree": 14, "disagree": 0, "too_close_to_tell": 14}, "mean_difference": -0.243, "mean_absolute_difference_as_percent_of_the_mean_size": 12.5, "mean_absolute_difference_in_changes_between_members_as_percent_of_their_mean_size": 27.2}, "PBEsol against r²SCAN+rVV10": {"on_each_member's_sign": {"agree": 8, "disagree": 0}, "on_each_pair's_order": {"agree": 13, "disagree": 0, "too_close_to_tell": 15}, "mean_difference": -0.343, "mean_absolute_difference_as_percent_of_the_mean_size": 17.7, "mean_absolute_difference_in_changes_between_members_as_percent_of_their_mean_size": 11.6}, "LDA against r²SCAN+rVV10": {"on_each_member's_sign": {"agree": 8, "disagree": 0}, "on_each_pair's_order": {"agree": 13, "disagree": 1, "too_close_to_tell": 14}, "mean_difference": -0.0895, "mean_absolute_difference_as_percent_of_the_mean_size": 4.6, "mean_absolute_difference_in_changes_between_members_as_percent_of_their_mean_size": 53.7}, "one-shot HSE06 against r²SCAN+rVV10": {"on_each_member's_sign": {"agree": 8, "disagree": 0}, "on_each_pair's_order": {"agree": 14, "disagree": 0, "too_close_to_tell": 14}, "mean_difference": -0.358, "mean_absolute_difference_as_percent_of_the_mean_size": 18.5, "mean_absolute_difference_in_changes_between_members_as_percent_of_their_mean_size": 45.6}, "HSE06 against r²SCAN+rVV10": {"on_each_member's_sign": {"agree": 5, "disagree": 0}, "on_each_pair's_order": {"agree": 8, "disagree": 0, "too_close_to_tell": 2}, "mean_difference": -0.349, "mean_absolute_difference_as_percent_of_the_mean_size": 17.9, "mean_absolute_difference_in_changes_between_members_as_percent_of_their_mean_size": 30.7}}}, {"quantity": "the film's energy over the compound's usual crystal, in meV per cation", "methods_and_checks": ["Single points, in VASP unless another code is named, on r²SCAN+rVV10 structures that the learned potential PET-MAD searched, at 0 K with static nuclei. One-shot HSE06 is HSE06's energy and levels on r²SCAN+rVV10's orbitals, without self-consistency. r²SCAN+rVV10's bare surface energies, as means over Wulff shapes, against 17 measured on oxides, nearly all by calorimetry on powders: 28% off on average (our mark is 25%), and 7 are too large in size; the changes between them are 79% off (mark 50%), and 37 of 49 go the right way. This missed our marks. The measurements disagree too: monoclinic ZrO2 has 3.45 J/m² by its heat of solution (Radha et al., 2009), and 1.93 by that of adsorbing water (Drazin and Castro, 2015). r²SCAN+rVV10's shifts of the outer atoms, against 18 from diffraction on TiO2, Al2O3, MgO and ZnO: 64% off on average (our mark is 40%), and 12 are too large in size; 16 of 18 have the right sign. This missed our marks. A search with twice the effort, from another seed, found a lower form, by over 0.02 J/m², in 0 of 40 bare films that keep their phase. The largest gain was 0.00 J/m², or 0% of their mean surface energy. The records give the forms so found, but a film with no such start may have missed as much."], "members": [{"member": "3 layers", "note": "It keeps its phase only while its symmetry is held.", "r²SCAN+rVV10": 1631.9, "r²SCAN": 1474.4, "PBEsol": 1391.8, "LDA": 1565.0, "one-shot HSE06": 1399.6, "HSE06": 1398.5}, {"member": "4 layers", "note": "It has left its phase, as it was cut.", "r²SCAN+rVV10": 1017.4, "r²SCAN": 899.8, "PBEsol": 824.2, "LDA": 928.6, "one-shot HSE06": 844.5, "HSE06": 842.0}, {"member": "5 layers", "note": "It keeps its phase only while its symmetry is held.", "r²SCAN+rVV10": 974.3, "r²SCAN": 887.7, "PBEsol": 836.3, "LDA": 915.3, "one-shot HSE06": 859.2, "HSE06": 856.7}, {"member": "6 layers", "note": "It keeps its phase only while its symmetry is held.", "r²SCAN+rVV10": 799.3, "r²SCAN": 730.8, "PBEsol": 681.5, "LDA": 736.7, "one-shot HSE06": 707.6, "HSE06": 704.9}, {"member": "7 layers", "r²SCAN+rVV10": 686.1, "r²SCAN": 624.2, "PBEsol": 591.1, "LDA": 653.3, "one-shot HSE06": 603.9, "HSE06": 602.7}, {"member": "8 layers", "note": "A film that we count as having left this phase is 0.11 J/m² lower in r²SCAN+rVV10. Any faces with which it leaves its phase are passed over, so its faces needn't be those that it has at other thicknesses.", "r²SCAN+rVV10": 611.6, "r²SCAN": 557.6, "PBEsol": 530.2, "LDA": 584.7, "one-shot HSE06": 538.9, "HSE06": 538.2}, {"member": "10 layers", "note": "A film that we count as having left this phase is 0.12 J/m² lower in r²SCAN+rVV10. Any faces with which it leaves its phase are passed over, so its faces needn't be those that it has at other thicknesses.", "r²SCAN+rVV10": 501.2, "r²SCAN": 461.9, "PBEsol": 439.6, "LDA": 477.9, "one-shot HSE06": 450.8}, {"member": "12 layers", "note": "A film that we count as having left this phase is 0.14 J/m² lower in r²SCAN+rVV10. Any faces with which it leaves its phase are passed over, so its faces needn't be those that it has at other thicknesses.", "r²SCAN+rVV10": 427.9, "r²SCAN": 398.3, "PBEsol": 379.3, "LDA": 407.0, "one-shot HSE06": 392.0}, {"member": "16 layers", "note": "A film that we count as having left this phase is 0.19 J/m² lower in r²SCAN+rVV10. Any faces with which it leaves its phase are passed over, so its faces needn't be those that it has at other thicknesses.", "r²SCAN+rVV10": 336.0, "r²SCAN": 318.3, "PBEsol": 304.2, "LDA": 319.6, "one-shot HSE06": 318.0}], "agreement": {"margin": 3.0, "all methods": {"on_each_member's_sign": {"agree": 9, "disagree": 0}, "on_each_pair's_order": {"agree": 35, "disagree": 1}}, "r²SCAN against r²SCAN+rVV10": {"on_each_member's_sign": {"agree": 9, "disagree": 0}, "on_each_pair's_order": {"agree": 36, "disagree": 0}, "mean_difference": -70.3, "mean_absolute_difference_as_percent_of_the_mean_size": 9.1, "mean_absolute_difference_in_changes_between_members_as_percent_of_their_mean_size": 11.5}, "PBEsol against r²SCAN+rVV10": {"on_each_member's_sign": {"agree": 9, "disagree": 0}, "on_each_pair's_order": {"agree": 35, "disagree": 1}, "mean_difference": -112.0, "mean_absolute_difference_as_percent_of_the_mean_size": 14.4, "mean_absolute_difference_in_changes_between_members_as_percent_of_their_mean_size": 18.0}, "LDA against r²SCAN+rVV10": {"on_each_member's_sign": {"agree": 9, "disagree": 0}, "on_each_pair's_order": {"agree": 36, "disagree": 0}, "mean_difference": -44.2, "mean_absolute_difference_as_percent_of_the_mean_size": 5.7, "mean_absolute_difference_in_changes_between_members_as_percent_of_their_mean_size": 6.7}, "one-shot HSE06 against r²SCAN+rVV10": {"on_each_member's_sign": {"agree": 9, "disagree": 0}, "on_each_pair's_order": {"agree": 35, "disagree": 1}, "mean_difference": -96.8, "mean_absolute_difference_as_percent_of_the_mean_size": 12.5, "mean_absolute_difference_in_changes_between_members_as_percent_of_their_mean_size": 17.5}, "HSE06 against r²SCAN+rVV10": {"on_each_member's_sign": {"agree": 6, "disagree": 0}, "on_each_pair's_order": {"agree": 14, "disagree": 1}, "mean_difference": -130.0, "mean_absolute_difference_as_percent_of_the_mean_size": 13.6, "mean_absolute_difference_in_changes_between_members_as_percent_of_their_mean_size": 17.5}}}, {"quantity": "the film's gap, in eV", "methods_and_checks": ["Single points, in VASP unless another code is named, on r²SCAN+rVV10 structures that the learned potential PET-MAD searched, at 0 K with static nuclei. One-shot HSE06 is HSE06's energy and levels on r²SCAN+rVV10's orbitals, without self-consistency. The crystals' ionisation energies in HSE06, one-shot or self-consistent, against 9 from photoemission on oxides and GaN: 7% off on average (our mark is 10%), and 3 are too large in size; the changes between them are 71% off (mark 50%), and 24 of 27 go the right way. This missed our marks. A search with twice the effort, from another seed, found a lower form, by over 0.02 J/m², in 0 of 40 bare films that keep their phase. The largest gain was 0.00 J/m², or 0% of their mean surface energy. The records give the forms so found, but a film with no such start may have missed as much. One-shot gaps are wider than self-consistent ones by 10% in TiO2, 32% in CeO2, and within 5% of them in our other compounds that had both."], "members": [{"member": "3 layers", "note": "It keeps its phase only while its symmetry is held.", "r²SCAN+rVV10": 3.77, "one-shot HSE06": 4.96, "HSE06": 4.84}, {"member": "4 layers", "note": "It has left its phase, as it was cut.", "r²SCAN+rVV10": 3.75, "one-shot HSE06": 4.93, "HSE06": 4.83}, {"member": "5 layers", "note": "It keeps its phase only while its symmetry is held.", "r²SCAN+rVV10": 3.81, "one-shot HSE06": 4.99, "HSE06": 4.85}, {"member": "6 layers", "note": "It keeps its phase only while its symmetry is held.", "r²SCAN+rVV10": 3.93, "one-shot HSE06": 5.11, "HSE06": 4.94}, {"member": "7 layers", "r²SCAN+rVV10": 3.66, "one-shot HSE06": 4.9, "HSE06": 4.79}, {"member": "8 layers", "note": "A film that we count as having left this phase is 0.11 J/m² lower in r²SCAN+rVV10. Any faces with which it leaves its phase are passed over, so its faces needn't be those that it has at other thicknesses.", "r²SCAN+rVV10": 3.97, "one-shot HSE06": 5.18, "HSE06": 5.07}, {"member": "10 layers", "note": "A film that we count as having left this phase is 0.12 J/m² lower in r²SCAN+rVV10. Any faces with which it leaves its phase are passed over, so its faces needn't be those that it has at other thicknesses.", "r²SCAN+rVV10": 3.96, "one-shot HSE06": 5.16}, {"member": "12 layers", "note": "A film that we count as having left this phase is 0.14 J/m² lower in r²SCAN+rVV10. Any faces with which it leaves its phase are passed over, so its faces needn't be those that it has at other thicknesses.", "r²SCAN+rVV10": 3.93, "one-shot HSE06": 5.16}, {"member": "16 layers", "note": "A film that we count as having left this phase is 0.19 J/m² lower in r²SCAN+rVV10. Any faces with which it leaves its phase are passed over, so its faces needn't be those that it has at other thicknesses.", "r²SCAN+rVV10": 3.91, "one-shot HSE06": 5.15}], "agreement": {"margin": 0.05, "all methods": {"on_each_member's_sign": {"agree": 9, "disagree": 0}, "on_each_pair's_order": {"agree": 21, "disagree": 0, "too_close_to_tell": 15}}, "one-shot HSE06 against r²SCAN+rVV10": {"on_each_member's_sign": {"agree": 9, "disagree": 0}, "on_each_pair's_order": {"agree": 23, "disagree": 0, "too_close_to_tell": 13}, "mean_difference": 1.21, "mean_absolute_difference_as_percent_of_the_mean_size": 31.3, "mean_absolute_difference_in_changes_between_members_as_percent_of_their_mean_size": 23.4}, "HSE06 against r²SCAN+rVV10": {"on_each_member's_sign": {"agree": 6, "disagree": 0}, "on_each_pair's_order": {"agree": 9, "disagree": 0, "too_close_to_tell": 6}, "mean_difference": 1.07, "mean_absolute_difference_as_percent_of_the_mean_size": 28.1, "mean_absolute_difference_in_changes_between_members_as_percent_of_their_mean_size": 37.1}}}, {"quantity": "the crystal's ionisation energy through the film's faces, as their mean, in eV", "methods_and_checks": ["Single points, in VASP unless another code is named, on r²SCAN+rVV10 structures that the learned potential PET-MAD searched, at 0 K with static nuclei. One-shot HSE06 is HSE06's energy and levels on r²SCAN+rVV10's orbitals, without self-consistency. The crystals' ionisation energies in HSE06, one-shot or self-consistent, against 9 from photoemission on oxides and GaN: 7% off on average (our mark is 10%), and 3 are too large in size; the changes between them are 71% off (mark 50%), and 24 of 27 go the right way. This missed our marks. A search with twice the effort, from another seed, found a lower form, by over 0.02 J/m², in 0 of 40 bare films that keep their phase. The largest gain was 0.00 J/m², or 0% of their mean surface energy. The records give the forms so found, but a film with no such start may have missed as much. One-shot gaps are wider than self-consistent ones by 10% in TiO2, 32% in CeO2, and within 5% of them in our other compounds that had both."], "members": [{"member": "3 layers", "note": "It keeps its phase only while its symmetry is held.", "r²SCAN+rVV10": 6.48, "one-shot HSE06": 7.21, "HSE06": 7.18}, {"member": "4 layers", "note": "It has left its phase, as it was cut."}, {"member": "5 layers", "note": "It keeps its phase only while its symmetry is held.", "r²SCAN+rVV10": 6.54, "one-shot HSE06": 7.26, "HSE06": 7.2}, {"member": "6 layers", "note": "It keeps its phase only while its symmetry is held.", "r²SCAN+rVV10": 6.3, "one-shot HSE06": 7.02, "HSE06": 6.95}, {"member": "7 layers", "r²SCAN+rVV10": 7.17, "one-shot HSE06": 7.89, "HSE06": 7.87}, {"member": "8 layers", "note": "A film that we count as having left this phase is 0.11 J/m² lower in r²SCAN+rVV10. Any faces with which it leaves its phase are passed over, so its faces needn't be those that it has at other thicknesses.", "r²SCAN+rVV10": 7.09, "one-shot HSE06": 7.82, "HSE06": 7.79}, {"member": "10 layers", "note": "A film that we count as having left this phase is 0.12 J/m² lower in r²SCAN+rVV10. Any faces with which it leaves its phase are passed over, so its faces needn't be those that it has at other thicknesses.", "r²SCAN+rVV10": 7.04, "one-shot HSE06": 7.76}, {"member": "12 layers", "note": "A film that we count as having left this phase is 0.14 J/m² lower in r²SCAN+rVV10. Any faces with which it leaves its phase are passed over, so its faces needn't be those that it has at other thicknesses.", "r²SCAN+rVV10": 7.08, "one-shot HSE06": 7.81}, {"member": "16 layers", "note": "A film that we count as having left this phase is 0.19 J/m² lower in r²SCAN+rVV10. Any faces with which it leaves its phase are passed over, so its faces needn't be those that it has at other thicknesses.", "r²SCAN+rVV10": 7.05, "one-shot HSE06": 7.77}], "agreement": {"margin": 0.05, "all methods": {"on_each_member's_sign": {"agree": 8, "disagree": 0}, "on_each_pair's_order": {"agree": 21, "disagree": 0, "too_close_to_tell": 7}}, "one-shot HSE06 against r²SCAN+rVV10": {"on_each_member's_sign": {"agree": 8, "disagree": 0}, "on_each_pair's_order": {"agree": 21, "disagree": 0, "too_close_to_tell": 7}, "mean_difference": 0.724, "mean_absolute_difference_as_percent_of_the_mean_size": 10.6, "mean_absolute_difference_in_changes_between_members_as_percent_of_their_mean_size": 1.4}, "HSE06 against r²SCAN+rVV10": {"on_each_member's_sign": {"agree": 5, "disagree": 0}, "on_each_pair's_order": {"agree": 9, "disagree": 0, "too_close_to_tell": 1}, "mean_difference": 0.682, "mean_absolute_difference_as_percent_of_the_mean_size": 10.2, "mean_absolute_difference_in_changes_between_members_as_percent_of_their_mean_size": 6.0}}}, {"quantity": "the mean surface stress, in N/m", "methods_and_checks": ["Single points, in VASP unless another code is named, on r²SCAN+rVV10 structures that the learned potential PET-MAD searched, at 0 K with static nuclei. One-shot HSE06 is HSE06's energy and levels on r²SCAN+rVV10's orbitals, without self-consistency. It hasn't been checked against measurements. A search with twice the effort, from another seed, found a lower form, by over 0.02 J/m², in 0 of 40 bare films that keep their phase. The largest gain was 0.00 J/m², or 0% of their mean surface energy. The records give the forms so found, but a film with no such start may have missed as much."], "members": [{"member": "3 layers", "note": "It keeps its phase only while its symmetry is held.", "r²SCAN+rVV10": 0.63}, {"member": "4 layers", "note": "It has left its phase, as it was cut."}, {"member": "5 layers", "note": "It keeps its phase only while its symmetry is held.", "r²SCAN+rVV10": 1.97}, {"member": "6 layers", "note": "It keeps its phase only while its symmetry is held.", "r²SCAN+rVV10": 1.37}, {"member": "7 layers", "r²SCAN+rVV10": 2.14}, {"member": "8 layers", "note": "A film that we count as having left this phase is 0.11 J/m² lower in r²SCAN+rVV10. Any faces with which it leaves its phase are passed over, so its faces needn't be those that it has at other thicknesses.", "r²SCAN+rVV10": 1.43}, {"member": "10 layers", "note": "A film that we count as having left this phase is 0.12 J/m² lower in r²SCAN+rVV10. Any faces with which it leaves its phase are passed over, so its faces needn't be those that it has at other thicknesses.", "r²SCAN+rVV10": 1.57}, {"member": "12 layers", "note": "A film that we count as having left this phase is 0.14 J/m² lower in r²SCAN+rVV10. Any faces with which it leaves its phase are passed over, so its faces needn't be those that it has at other thicknesses.", "r²SCAN+rVV10": 1.61}, {"member": "16 layers", "note": "A film that we count as having left this phase is 0.19 J/m² lower in r²SCAN+rVV10. Any faces with which it leaves its phase are passed over, so its faces needn't be those that it has at other thicknesses.", "r²SCAN+rVV10": 1.72}]}]}